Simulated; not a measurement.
{"formula": "Ca2YSbO6", "space_group": "R3", "property": "large polarons", "method": {"name": "r²SCAN, by Fröhlich's model and Feynman's solution of it, from the band masses, the Born charges and the vibrations at Γ", "program": "dft", "known_error": "In our tests on six simple semiconductors and halides, the electrons' coupling lay within 20% of the value that follows from measurements in five (listed by Devreese, arXiv:cond-mat/0004497) and was half of it in CuCl (whose measured phonon we took from memory), and holes, edges of d or f bands and compounds of Pb, Bi or Po weren't tested."}, "notes": ["Spin–orbit coupling is left out. Where an edge is made of the levels of Sb, other than s levels, it can change that carrier's mass severalfold, and the other values change with the mass.", "Masses are in electron masses, at the polar phonons' energy from each band edge, and α is the Fröhlich coupling. The model leaves out short-range forces, which can trap a carrier whatever its α.", "Here k is in the reciprocal vectors of the cell that is given.", "The remaining notes are on the crystal's structure and ground state.", "The gap in r²SCAN is typically 20 to 30% too narrow, by our tests."], "structure": {"cell": {"a": 5.688, "c": 14.411}, "sites": [["Ca", "3a", 0, 0, 0], ["Ca", "3a", 0, 0, 0.4979], ["Y", "3a", 0, 0, 0.2253], ["Sb", "3a", 0, 0, 0.7195], ["O", "9b", 0.0085, 0.4051, 0.4576], ["O", "9b", 0.0816, 0.711, 0.2993]], "relaxed_in": "r²SCAN", "starting_structure": "a calculated one from the Alexandria database"}, "values": {"electron_frohlich_coupling": 2.02, "electron_polaron_binding_meV": 143, "electron_polaron_mass_m_e": 0.75, "hole_frohlich_coupling": 6.15, "hole_polaron_binding_meV": null, "hole_polaron_mass_m_e": null, "mean_longitudinal_polar_phonon_meV": 69}, "ground_state": {"method": "r²SCAN", "program": "dft", "energy_above_hull_meV_per_atom": 22, "magnetic_order": "none"}, "notes_on_the_results": {"notes": ["ε∞ is 3.64 and ε₀ is 13.7, and 1/ε∞ − 1/ε₀, as a mean over directions, is 0.201. The longitudinal polar modes that screen most lie between 34 and 89 meV.", "Electrons, at Γ: the conductivity mass is 0.51, and α uses ⟨√m⟩² = 0.50. Summed over the polar modes, α is 2.02, and with a mean phonon of 69 meV the length √(ħ/2mω) is 10.6 Å. The polaron is bound by 143 meV, and its mass is 0.75.", "Holes, at the zone-boundary point k = (0.5, 0, 0.5): the conductivity mass is 5.9, and α uses ⟨√m⟩² = 4.5. Summed over the polar modes, α is 6.15, and with a mean phonon of 68 meV the length √(ħ/2mω) is 3.5 Å. The polaron is bound by 473 meV, and its mass is 56. With the band's anisotropy, the coupling adds to the polaron's mass, to first order, as α = 7.03 would in a round band. By direction and band, the masses run from about 2.0 to 11 or more, so one mass stands for them only roughly. The polaron's binding and mass count as no value, since so strongly coupled a carrier may well trap itself and hop, which a large polaron's model doesn't describe. Many carriers would lie further from the edge than the band was followed, so the conductivity mass and the polaron's mass are rough. Another valley at the zone-boundary point k = (0, 0.5, 1), 0.05 eV further from the gap, is left out.", "Each band within 0.12 eV of an edge is calculated out to 0.4 Å⁻¹ from it, and interpolated smoothly between the calculated directions. The conductivity mass is from the carriers' mean squared speed in those bands, by Boltzmann's weights. Their kT is set to two fifths of the phonons' energy, so that a parabolic band's current would be carried at that energy.", "For the coupling and the range of masses, a band is taken as a parabola in each direction, which understates α and the polaron's mass where it flattens further out. Where it doesn't reach the phonons' energy, the parabola is fitted where it comes nearest to that, and is rough. In the coupling, a split-off band counts by its Boltzmann factor at 300 K, or is left out if it's over 0.04 eV away and flat in some direction. A polaron's mass is the conductivity mass times the factor that Feynman's whole solution gives for the ellipsoid that best fits its band.", "The remaining notes are on the crystal's structure and ground state.", "The crystal lies 22 meV per atom above another structure of this formula, one from our own calculations in space group P2_1/c."]}, "run_times": {"this_property": ["r²SCAN DFPT Γ-point phonons, permittivity and Born charges with their ground state (10 atoms, 4×4×4 k-mesh, further k-points of its own for the field's response): 21 s on 16 vCPUs (Intel Xeon).", "r²SCAN single point with band energies, 4 runs (10 atoms, 4×4×4 k-mesh): from 8 s (bands at 9 k-points) to 35 s (bands at 77 k-points) on 4 vCPUs (Intel Xeon), summing to 59 s.", "r²SCAN single point with band energies (10 atoms, 4×4×4 k-mesh, bands at 189 k-points): 20 s on 16 vCPUs (Intel Xeon).", "Together these used 15 vCPU-minutes."]}}